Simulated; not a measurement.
{"film": "amorphous In–Ga–Zn oxide (In:Ga:Zn = 5:1:3)", "defect": "one F in place of an O", "series": "F atoms in place of O in amorphous In–Ga–Zn oxide (In:Ga:Zn = 5:1:3), from site to site", "method": "Plane-wave PAW DFT in our DFT code, at the one k-point (¼, ¼, ¼) and at the film's own fixed lattice. r²SCAN found the structures, with the middle of a smooth cutoff at 330 eV in the searches and then at 540 eV. HSE06, DD-PBE0 and HISS are single points at those structures, at 510 eV. DD-PBE0 has 1/ε∞ = 0.255 of exact exchange, by the film's calculated ε∞, and HISS is a double range-separated hybrid. An even number of electrons was relaxed without spin, and then tested for a lower magnetic state in r²SCAN, but not in the hybrids. \"HSE06, relaxed\" is no single point, but has each structure converged again in HSE06. At each charge DFT relaxed starting structures about the site. Where a first round of those gave a form of the wanted sort, with an even number of electrons, a learned potential proposed more. The lowest form of that sort was taken, which needn't be the lowest in the cell. Where hops were searched, it then settled, step by step, into any lower minimum that it reaches with its charge kept, either over less than 0.2 eV or, if that minimum is no hop away, by a way no higher than its lowest hop. The film wasn't annealed about it. At +1 it's the ion F⁻ at the chosen O's site, or within 2.5 Å of it. At −1, r²SCAN searched for a form that traps two further electrons on metals, of which one lies within 4.2 Å of that site or of the ion. Where there is none, or the level (+1/−1) lies over the conduction edge, it's a shallow donor as far as this search shows, and any such trap is at most metastable. Its starts had the ion at or beside its site, so that form and level are for an ion that has had no time to diffuse away. Parting into a neutral vacancy and a distant ion is often lower, and is estimated apart, where both were calculated. That adds the vacancy's formation energy to that of the added ion that is its cell's lowest in r²SCAN, with no interaction or barrier. Charge 0 wasn't searched, since all three traps of one electron that we tested gave it to the band in a larger cell. A formation energy has the Fermi level at the same method's conduction edge, counts F from ½F₂ and O from ½O₂ at rest, and has Kumagai and Oba's correction for a charge's images. A level (q/q′) is the Fermi level at which those charges' lowest forms tie. Unless they say otherwise, levels are counted from the same method's conduction edge in the perfect cell, with its atoms at rest, so a positive one is in the band. The valence edge is that cell's highest filled level, and a level under it means that the holes would rather be in the band. Two charges' forms may lie at different places, and what is calculated from both then includes the energy of that move. The edges are from a 2×2×2 mesh through Γ. Electrons that spread over more than a quarter of the atoms are the band's, and give no value. Atoms' charges and spins, lengths and harmonic wavenumbers are r²SCAN's, the last with all but the defect's own atoms held. A free energy adds the ideal gases, those atoms' modes and an O₂'s spin states, less the chosen O's three modes for each O of the film that those atoms include or replace, and no other change in the film's vibrations or edges. To see whether the glass itself had relaxed, each of r²SCAN's forms was undone and relaxed, which can miss a gain. A form one hop away wasn't, and may include one. It's the end of a hop that was recorded, and others may end lower. In, Ga and Zn count as bonded to O, F or N within 2.65, 2.35 and 2.5 Å, and to Cl within 0.35 more. Two anions are bonded within 2.1 Å, or 2.3 with Cl. A metal's count of O leaves out an added O₂. Its bond to O is broken or made if it passes that length by 0.15 Å on both sides. Coordinates are in Å from the middle of the defect's anions, or from the O that has most of a lone hole, as are a form's distances to the chosen site and to other forms. The film's change leaves out any atom that is added or taken out, with its bonds.", "film's_making": "The film is modelled by 6 cubic, periodic and stoichiometric cells of 168 atoms, with no surface and no hydrogen of their own. A learned potential cooled each from a melt, at 10 K/ps from 1,900 to 700 K, at no pressure. 2 more of this film's cells were dropped for beginning to crystallise. r²SCAN relaxed the cells to zero pressure, though a cube keeps a shear stress of about 1 GPa, and aged them: it put a vacancy (neutral, and +2) or a proton at each O, or a hydride beside each metal atom, relaxed, undid that and relaxed again, and kept any form that was over 0.04 eV lower with no O–O or metal–metal bond. A wider search can still find lower ones. A sputtered or ALD film isn't made so, and its structure may differ.", "known_errors": "At 30 sites of ten such defects in three compositions, r²SCAN's search was repeated with up to twice the starts and other random shakes. Of their 55 forms, 51 kept their energy within 0.05 eV. The other four differed by 0.3 to 0.5 eV (20 to 35% of r²SCAN's mean gap), two each way, so a search can miss a lower form. The two that fell were among the five traps beside F or Cl, so the level (+1/−1) may well be too high, there by 0.15 eV. In cells four times as large, relaxed again in r²SCAN at the lower cutoff and with no new search, 55 formation energies moved by 0.13 eV, and 39 levels by 0.12 (root mean squares; both about 9% of that gap). Those of charged added O, of two holes and of two trapped electrons moved by up to 0.5. At the same structures, 16 r²SCAN levels differed in VASP by 0.04 eV, and 47 formation energies by 0.08 (root mean squares; 3 and 6% of that gap). From each method's conduction edge, 27 two-electron levels of added O, and of N, F or Cl in an O's place, lay on average 0.60 eV higher in r²SCAN than in the RPA with G₀W₀'s edge, and 0.42 higher in HSE06 (20 and 14% of G₀W₀'s gap). DD-PBE0's and HISS's differed from the RPA's by 2 and 4% of it (root mean squares).", "lab_check": "No energy or level of this defect in an amorphous film was compared with a measurement, so those and their trends with composition are unchecked. In crystals, the enthalpies of making ZnF₂ and GaF₃ from their metals' oxides and F₂, with O₂ given off, were compared with measured ones, at 298 K and with r²SCAN's harmonic modes. HSE06's were 2.5% off (0.05 eV for each F; a root mean square), within our bar of 0.2 eV, r²SCAN's and DD-PBE0's 3%, and HISS's 6%. In crystalline In₂O₃ and ZnO, r²SCAN's search found no form that traps further electrons. That agrees with measured films of In₂O₃ and (Mg,Zn)O, in which F is a shallow donor, though most of their F gives no carrier. HSE06's gap of amorphous InGaZnO₄ is 21% under measured ones, and DD-PBE0's and HISS's are 8 to 9% over.", "cell": {"atoms": "In40 Ga8 Zn24 O96", "side_Å": 12.97, "film's_density_g/cm³": 6.31}, "site": "cell 5, site 83 (InGaZn), an O that was chosen at random, apart from its cell's others", "that_O_in_the_perfect_film": {"its_metals_(and_how_many_O_each_has)": "Ga at 1.79 Å (4 O), Zn at 1.88 Å (4 O), In at 2.10 Å (6 O)", "Bader_charge_e": -1.32, "electron's_potential_energy_over_the_mean_at_O_eV": 0.53, "atoms_within_3.5_Å_of_it_xyz": "O 0.00 0.00 0.00; Ga -1.42 -1.01 -0.44; Zn -0.18 1.71 0.75; In 2.04 -0.11 -0.50; O 1.71 2.02 0.22; O -1.29 -2.33 0.83; O -2.91 0.04 -0.43; O 1.80 -2.28 -0.54; O -1.14 -1.73 -2.14; O 1.65 0.53 -2.49; O 2.81 -0.38 1.47; O -1.56 2.90 -0.04; O -1.09 1.23 -2.92; Zn 0.10 -0.48 -3.32; O -0.91 2.00 2.56; In 0.62 -3.26 1.02"}, "cell's_gap_eV": {"r²SCAN": 0.99, "HSE06": 2.06, "DD-PBE0": 2.79, "HISS": 2.96, "HSE06, relaxed": 2.12}, "calculated_static_permittivity_in_the_correction": 14.3, "charges": [{"charge": "+1", "starting_structures": "23", "it_is": "a fluoride ion", "its_anions": [{"atom": "F", "its_metals_(and_how_many_O_each_has)": "Ga at 1.89 Å (3 O), Zn at 2.03 Å (3 O), In at 2.32 Å (5 O)", "Bader_charge_e": -0.8}], "from_the_chosen_site_Å": 0.1, "film's_change": {"furthest_move": "Ga by 0.18 Å"}, "atoms_within_3.5_Å_xyz": "F 0.00 0.00 0.00; Ga -1.47 -1.10 -0.47; Zn -0.04 1.85 0.81; In 2.26 -0.10 -0.52; O 1.77 1.93 0.22; O -1.19 -2.27 0.86; O -2.82 0.08 -0.38; O 1.86 -2.21 -0.51; O -1.06 -1.72 -2.14; O 1.67 0.48 -2.42; O -1.46 2.89 -0.01; O 2.90 -0.38 1.49; O -1.00 1.24 -2.89; O -0.81 1.99 2.58; Zn 0.18 -0.48 -3.33; In 0.71 -3.26 1.06", "its_own_atoms'_wavenumbers_cm⁻¹": [485, 292, 158], "formation_energy_eV": {"r²SCAN": -1.51, "HSE06": -1.3, "DD-PBE0": -0.99, "HISS": -0.93, "HSE06, relaxed": -1.25}, "of_which_the_images'_correction_in_r²SCAN_eV": 0.11, "to_add_for_a_free_energy_eV": {"against": "1 bar of F₂ and 0.2 bar of O₂", "400 °C": -0.11}}, {"charge": "−1", "starting_structures": "42, of which 29 shared their charge with a band, or had no bond to hold it", "it_is": "a fluoride ion, with two electrons trapped near it", "its_anions": [{"atom": "F", "its_metals_(and_how_many_O_each_has)": "Ga at 1.88 Å (3 O), Zn at 2.01 Å (3 O), In at 2.41 Å (4 O)", "Bader_charge_e": -0.81}], "trapped_electrons": {"of_the_highest_filled_level": "In with 4 O has 19% (and gains 0.63 e), In with 4 O has 11% (and gains 0.33 e)", "closest_of_those_metals": "In–In at 3.18 Å, against 3.56 in the perfect film"}, "from_the_chosen_site_Å": 0.19, "film's_change": {"furthest_move": "O by 2.40 Å", "move_over_0.5_Å": "3 O, 3 Zn and 1 In", "bonds_broken": "3 In–O and 3 Zn–O", "bonds_made": "2 In–O and 3 Zn–O"}, "atoms_within_3.5_Å_xyz": "F 0.00 0.00 0.00; Ga -1.48 -1.04 -0.50; Zn -0.10 1.88 0.69; In 2.26 0.12 -0.81; O 1.71 2.04 0.21; O -1.21 -2.22 0.90; O -2.79 0.18 -0.39; O 1.89 -2.08 -0.70; O -1.19 -1.77 -2.11; O 2.89 -0.27 1.26; O -0.81 2.04 2.48; O -1.46 3.01 -0.11; In 0.77 -3.20 0.79; O -1.03 1.36 -2.93; Zn 0.57 -2.60 -2.12", "its_own_atoms'_wavenumbers_cm⁻¹": [483, 284, 152], "trapped_electrons'_Kohn–Sham_level_from_the_conduction_edge_eV": {"r²SCAN": 0.13, "HSE06": -0.29, "DD-PBE0": -0.94, "HISS": -0.65, "HSE06, relaxed": -0.59}, "formation_energy_eV": {"r²SCAN": 1.06, "HSE06": 0.97, "DD-PBE0": 0.68, "HISS": 0.91, "HSE06, relaxed": 0.9}, "of_which_the_images'_correction_in_r²SCAN_eV": 0.05, "to_add_for_a_free_energy_eV": {"against": "1 bar of F₂ and 0.2 bar of O₂"}}], "between_the_charges'_forms_in_r²SCAN_Å": {"+1 and −1": 0.2}, "levels_from_the_conduction_edge_eV": {"(+1/−1)": {"r²SCAN": 1.28, "HSE06": 1.14, "DD-PBE0": 0.83, "HISS": 0.92, "HSE06, relaxed": 1.08}}, "stablest_of_these_charges_at_the_conduction_edge,_before_any_hop": {"r²SCAN": "+1", "HSE06": "+1", "DD-PBE0": "+1", "HISS": "+1", "HSE06, relaxed": "+1"}, "those_methods_agree_on_it": true, "formation_energy_of_this_site's_bare_vacancy,_before_any_settling_elsewhere,_by_charge_eV": {"+2": {"r²SCAN": 2.34, "HSE06": 2.53, "DD-PBE0": 3.2, "HISS": 3.66, "HSE06, relaxed": 2.66}, "0": {"r²SCAN": 3.41, "HSE06": 3.23, "DD-PBE0": 3.25, "HISS": 3.66, "HSE06, relaxed": 3.2}}, "energy_of_filling_it_from_½F₂,_with_electrons_at_the_conduction_edge_eV": {"from charge 0 to +1": {"r²SCAN": -4.91, "HSE06": -4.53, "DD-PBE0": -4.24, "HISS": -4.59, "HSE06, relaxed": -4.45}, "from charge +2 to +1": {"r²SCAN": -3.84, "HSE06": -3.83, "DD-PBE0": -4.19, "HISS": -4.6, "HSE06, relaxed": -3.91}}, "if_it_parts_into_that_vacancy_and_a_distant_ion": {"added_ions_compared_in_this_cell": 2, "formation_energy_of_the_lowest_at_−1_eV": {"r²SCAN": -3.2, "HSE06": -3.14, "DD-PBE0": -3.48, "HISS": -3.87, "HSE06, relaxed": -3.16}, "its_sum_with_the_neutral_vacancy's_eV": {"r²SCAN": 0.21, "HSE06": 0.09, "DD-PBE0": -0.23, "HISS": -0.21, "HSE06, relaxed": 0.04}, "that_sum_over_the_searched_form_at_−1_eV": {"r²SCAN": -0.85, "HSE06": -0.88, "DD-PBE0": -0.91, "HISS": -1.12, "HSE06, relaxed": -0.86}, "level_(+1/−1)_with_that_sum,_from_the_conduction_edge_eV": {"r²SCAN": 0.86, "HSE06": 0.7, "DD-PBE0": 0.38, "HISS": 0.36, "HSE06, relaxed": 0.64}}, "notes": ["At charge −1, in r²SCAN and HSE06, the highest filled level lies over the conduction edge or within 0.3 eV of it, so in a larger cell the band may take its electrons.", "At charge −1, the film doesn't go back once the defect is undone, but in r²SCAN stays 0.12 eV over where it began.", "In r²SCAN, HSE06, DD-PBE0, HISS and relaxed HSE06 it's a shallow donor here, unless the ion can leave its site behind, and this form at −1 is at most metastable."], "note_on_the_runs": "A run of rough relaxations has up to four, with the time of all and the steps of the longest.", "run_times": ["rough r²SCAN relaxations of a search, in our DFT code, 28 runs (168 atoms): 85 to 1,207 s each on 4 vCPUs (AMD EPYC, Intel Xeon).", "relaxations with a learned potential, and not DFT (168 atoms): 7 s on one shared H100.", "r²SCAN relaxation and single point, in our DFT code, 4 runs (168 atoms): 267 to 453 s each on 8 vCPUs (AMD EPYC, AMD EPYC 9755).", "single points in HSE06, DD-PBE0, HISS, with the search for lower states, in our DFT code, 2 runs (168 atoms): 44 to 59 s each on one H100.", "HSE06 relaxation and single point, in our DFT code, 2 runs (168 atoms): 25 to 28 s each on one H100.", "r²SCAN force constants by finite differences, in our DFT code, 3 runs (168 atoms): 356 to 484 s each on 8 vCPUs (AMD EPYC, AMD EPYC 9755).", "the molecule F₂ in each method, with its modes, in our DFT code (2 atoms): 210 s on 8 vCPUs (AMD EPYC 9755).", "the molecule O₂ in each method, in our DFT code (2 atoms): 43 s on one H200.", "rough r²SCAN relaxations of a search, in our DFT code (168 atoms): 63 s on 8 vCPUs (AMD EPYC).", "single points in HSE06, DD-PBE0, HISS, with the search for lower states, in our DFT code (168 atoms): 54 s on one H200.", "HSE06 relaxation and single point, in our DFT code (168 atoms): 24 s on one H200.", "single points in r²SCAN, HSE06, DD-PBE0, HISS, with the search for lower states, in our DFT code (168 atoms): 136 s on one H200.", "single points in HSE06, with the search for lower states, in our DFT code (168 atoms): 36 s on one H200."]}